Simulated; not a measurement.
{"formula": "BaZrSe3", "space_group": "Pnma", "property": "effective masses", "method": {"name": "r²SCAN+rVV10 without spin–orbit coupling or phonons, as the bare bands' conductivity masses, averaged over each edge's carriers at 300 K", "program": "The DFT code and BoltzTraP2 26.3.1", "known_error": "In our tests against HSE06 with spin–orbit coupling, r²SCAN's mean masses were 8% off for the electrons of 12 semiconductors and 13% off for the holes of nine, which were mostly too light."}, "notes": ["A carrier's mass is the harmonic mean over directions.", "The distance to the next band is the least at one k-point, among the states within 0.1 eV of the edge.", "Spin–orbit coupling splits a degenerate valence top, and can make the holes' density-of-states mass lighter."], "caution": "The crystal's structure or ground state is in some doubt; see the notes after the results.", "values": {"electron_mass_mₑ": 0.37, "electron_masses_by_direction_mₑ": {"along b": 0.23, "along a": 0.49, "along c": 0.53}, "electron_density_of_states_mass_mₑ": 0.6, "effective_density_of_conduction_states_at_300_K_per_cm3": 1.2e+19, "conduction_bottom_at": "Γ", "distance_to_the_next_conduction_band_eV": 0.0, "hole_mass_mₑ": 0.66, "hole_masses_by_direction_mₑ": {"along b": 0.64, "along a": 0.65, "along c": 0.7}, "hole_density_of_states_mass_mₑ": 1.2, "effective_density_of_valence_states_at_300_K_per_cm3": 3.1e+19, "valence_top_at": "Γ", "distance_to_the_next_valence_band_eV": 0.0}, "structure": {"cell": {"a": 7.475, "b": 10.418, "c": 7.222}, "sites": [["Ba", "4c", 0.0668, 0.25, 0.482], ["Zr", "4a", 0, 0, 0], ["Se", "4c", 0.4959, 0.25, 0.5732], ["Se", "8d", 0.2018, 0.5374, 0.6998]], "relaxed_in": "r²SCAN+rVV10", "starting_structure": "a calculated one from the Open Quantum Materials Database"}, "ground_state": {"method": "r²SCAN+rVV10", "program": "dft", "energy_above_hull_meV_per_atom": 27, "magnetic_order": "none"}, "notes_on_the_results": {"notes": ["Three bands meet at the valence top, to within 5 meV.", "The remaining notes are on the crystal's structure and ground state.", "The crystal lies 27 meV per atom above another structure of this formula, one from the Materials Project in space group Pnma too but with its atoms arranged differently.", "At its size, the gap in r²SCAN+rVV10 is typically 20 to 40% too narrow, by our tests, and can be under half the real one."]}, "run_times": {"this_property": ["r²SCAN+rVV10 single point with band energies, 6 runs (20 atoms, 24 k-points): from 7 s (bands at 26 k-points) to 1.9 min (bands at 258 k-points) on 16 vCPUs, summing to 6.1 min.", "BoltzTraP2, band interpolation and Boltzmann transport (20 atoms, 11 bands, 657 irreducible k-points): 13 s on 4 vCPUs (AMD EPYC).", "Together these used 98 vCPU-minutes."]}}